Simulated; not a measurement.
{"formula": "Ca12Al14O33", "space_group": "I-4", "property": "electric field gradients and quadrupole couplings", "method": {"name": "r²SCAN", "program": "dft", "known_error": "In our tests on 74 crystals, 83 quadrupole couplings of various elements lay typically 10% from the measured ones, and within 25% four times in five, though small ones can be far off."}, "notes": ["The gradients are for atoms at rest. Vzz is the tensor's principal value of largest size. A coupling is the size of eQVzz/h, for the isotope's tabulated quadrupole moment Q (Stone, IAEA, INDC(NDS)-0833, 2021). A site's number counts its element's sites in the structure's order.", "The remaining notes are on the crystal's structure and ground state.", "The gap in r²SCAN is typically 20 to 30% too narrow, by our tests."], "caution": "Some of these results are doubtful; see the notes after them.", "values": {"sites": {"Ca1": {"Vzz_1e21_V_per_m2": 1.86, "asymmetry": 0.17, "isotope": "43Ca", "quadrupole_coupling_size_MHz": 1.83, "highest_NQR_line_MHz": 0.391}, "Ca2": {"Vzz_1e21_V_per_m2": -5.0, "asymmetry": 0.96, "isotope": "43Ca", "quadrupole_coupling_size_MHz": 4.93, "highest_NQR_line_MHz": 0.951}, "Ca3": {"Vzz_1e21_V_per_m2": 5.55, "asymmetry": 0.75, "isotope": "43Ca", "quadrupole_coupling_size_MHz": 5.47, "highest_NQR_line_MHz": 1.1}, "Ca4": {"Vzz_1e21_V_per_m2": -4.75, "asymmetry": 1.0, "isotope": "43Ca", "quadrupole_coupling_size_MHz": 4.69, "highest_NQR_line_MHz": 0.896}, "Al1": {"Vzz_1e21_V_per_m2": 0.84, "asymmetry": 0.0, "Vzz_axis": "along c", "isotope": "27Al", "quadrupole_coupling_size_MHz": 2.98, "highest_NQR_line_MHz": 0.893}, "Al2": {"Vzz_1e21_V_per_m2": -1.15, "asymmetry": 0.0, "Vzz_axis": "along c", "isotope": "27Al", "quadrupole_coupling_size_MHz": 4.08, "highest_NQR_line_MHz": 1.22}, "Al3": {"Vzz_1e21_V_per_m2": -2.19, "asymmetry": 0.61, "Vzz_axis": "towards a neighbouring O", "isotope": "27Al", "quadrupole_coupling_size_MHz": 7.77, "highest_NQR_line_MHz": 2.19}, "Al4": {"Vzz_1e21_V_per_m2": -2.86, "asymmetry": 0.19, "Vzz_axis": "towards a neighbouring O", "isotope": "27Al", "quadrupole_coupling_size_MHz": 10.1, "highest_NQR_line_MHz": 3.02}, "Al5": {"Vzz_1e21_V_per_m2": -1.0, "asymmetry": 0.38, "Vzz_axis": "at right angles to c", "isotope": "27Al", "quadrupole_coupling_size_MHz": 3.54, "highest_NQR_line_MHz": 1.03}, "O1": {"Vzz_1e21_V_per_m2": -4.18, "asymmetry": 0.0, "isotope": "17O", "quadrupole_coupling_size_MHz": 2.59, "highest_NQR_line_MHz": 0.777}, "O2": {"Vzz_1e21_V_per_m2": 2.28, "asymmetry": 0.3, "isotope": "17O", "quadrupole_coupling_size_MHz": 1.41, "highest_NQR_line_MHz": 0.417}, "O3": {"Vzz_1e21_V_per_m2": 2.38, "asymmetry": 0.22, "isotope": "17O", "quadrupole_coupling_size_MHz": 1.47, "highest_NQR_line_MHz": 0.437}, "O4": {"Vzz_1e21_V_per_m2": 2.21, "asymmetry": 0.34, "isotope": "17O", "quadrupole_coupling_size_MHz": 1.37, "highest_NQR_line_MHz": 0.401}, "O5": {"Vzz_1e21_V_per_m2": 2.56, "asymmetry": 0.16, "isotope": "17O", "quadrupole_coupling_size_MHz": 1.58, "highest_NQR_line_MHz": 0.473}, "O6": {"Vzz_1e21_V_per_m2": -0.38, "asymmetry": 0.98, "isotope": "17O", "quadrupole_coupling_size_MHz": 0.236, "highest_NQR_line_MHz": 0.063}, "O7": {"Vzz_1e21_V_per_m2": 1.12, "asymmetry": 0.99, "isotope": "17O", "quadrupole_coupling_size_MHz": 0.691, "highest_NQR_line_MHz": 0.183}, "O8": {"Vzz_1e21_V_per_m2": 2.4, "asymmetry": 0.22, "isotope": "17O", "quadrupole_coupling_size_MHz": 1.49, "highest_NQR_line_MHz": 0.442}, "O9": {"Vzz_1e21_V_per_m2": 3.04, "asymmetry": 0.72, "isotope": "17O", "quadrupole_coupling_size_MHz": 1.88, "highest_NQR_line_MHz": 0.52}}}, "structure": {"cell": {"a": 12.002, "c": 11.903}, "sites": [["Ca", "4e", 0, 0, 0.3213], ["Ca", "4f", 0, 0.5, 0.5144], ["Ca", "8g", 0.1113, 0.2468, 0.1227], ["Ca", "8g", 0.1353, 0.7543, 0.6232], ["Al", "2a", 0, 0, 0], ["Al", "2c", 0, 0.5, 0.25], ["Al", "8g", 0.0165, 0.7691, 0.8566], ["Al", "8g", 0.0182, 0.7304, 0.3925], ["Al", "8g", 0.1259, 0.2504, 0.6256], ["O", "2b", 0, 0, 0.5], ["O", "8g", 0.0353, 0.192, 0.7232], ["O", "8g", 0.0373, 0.308, 0.5249], ["O", "8g", 0.058, 0.5972, 0.3411], ["O", "8g", 0.0593, 0.8932, 0.9207], ["O", "8g", 0.0675, 0.3181, 0.9364], ["O", "8g", 0.0691, 0.1938, 0.3068], ["O", "8g", 0.1473, 0.7114, 0.816], ["O", "8g", 0.1534, 0.7797, 0.4273]], "relaxed_in": "r²SCAN", "starting_structure": "a calculated one from the Materials Project"}, "ground_state": {"method": "r²SCAN", "program": "dft", "energy_above_hull_meV_per_atom": 17, "magnetic_order": "none"}, "notes_on_the_results": {"notes": ["By Löwdin's projections, Al2's p orbital along the axis of Vzz holds 0.44 electrons, and the two across it 0.40 each on average; Al3's p orbital along the axis of Vzz holds 0.44 electrons, and the two across it 0.41 each on average; Al4's p orbital along the axis of Vzz holds 0.44 electrons, and the two across it 0.40 each on average. These counts move charge from anions to cations, so they compare only between sites with like neighbours, and to about 0.03 electron. In our tests an imbalance of under 0.2 electron followed the gradient poorly.", "Where the asymmetry is near 1, Vzz's sign and axis say little.", "The remaining notes are on the crystal's structure and ground state.", "The crystal's relaxation began in space group P1 with 59 atoms in the primitive cell, and ended within 0.03 Å of the higher symmetry of space group I-4."]}, "run_times": {"this_property": ["r²SCAN single point with electric field gradients (59 atoms, 4×4×4 k-mesh): 80 s on 16 vCPUs (AMD EPYC).", "r²SCAN single point (59 atoms, 4×4×4 k-mesh): 2.4 min on 16 vCPUs (AMD EPYC).", "Together these used 59 vCPU-minutes."]}}